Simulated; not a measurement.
{"material": "amorphous As₁₆Se₄₈S₂₆Te₁₀", "family": "infrared chalcogenide glasses", "design": {"base": "Se", "second": "As", "second_percent": 16, "third": "Te", "third_percent": 10, "fourth": "S", "fourth_percent": 26}, "nominal_atomic_percent": {"As": 16.0, "S": 26.0, "Se": 48.0, "Te": 10.0}, "method": "A learned potential (a NEP) cooled 6 melts of about 100 atoms (starting temperature 1200 K) at 0.7 K/ps, under 0.3 GPa, and another, PET-MAD, annealed them. r²SCAN+rVV10 then relaxed each glass's atoms and volume at 0 K. The melts were cooled under a load, which was chosen to bring six trial glasses near their measured densities. So fast a quench leaves more disorder than a real glass has, and the composition may really crystallise or unmix. The cells were relaxed in r²SCAN+rVV10 at one k-point, without spin, first by VASP and then more tightly by our DFT code, which moved a cell's atoms by up to 1.24 Å. The density, the neighbours, the spectrum and HSE06's levels are our DFT code's, of the cells as it left them. The moduli, the formation energy and any dielectric constant are VASP's, of the cells as VASP had left them. A cell counts as relaxed if no force is over 0.15 eV/Å. A learned potential proposes how the ions follow a strain or a field, and directions in which it slides are pinned. That can leave one cell's modulus a fifth too high. The moduli are Voigt's averages, an upper bound. Neighbours are counted within 0.4 Å of the sum of their covalent radii but not across four-membered rings, and their means are over the atoms. The mean bond length averages each kind of bond's median. The formation energy is from the elements' crystals and molecules, whose runs had their own cutoff and k-meshes, with no correction. The electrons' responses are plain r²SCAN's. The spectrum is our DFT code's, of independent electrons on a 2×2×2 mesh, with the empty bands raised by HSE06's shift. Tauc's line is fitted where α is 100,000 to 400,000 per cm. The index is at 1550 nm, from that spectrum alone. The index leaves out the defects' absorption, below the Tauc gap or under 0.25 eV in r²SCAN. From that cut up to the foot of the range of Tauc's fit, or to 0.2 eV above the cut if that is higher, ε₂ is capped by a curve of Tauc's form, (1 − cut/E)², which is scaled to meet the spectrum there, so that ε₂ falls to zero with no step. That shape is a choice. The index's standard error holds the cut and the cap still. A nearly gapless cell's index can be a fifth from the others'. In plain r²SCAN the mean gap of the cells is 0.87 eV at Γ, but 0.79 eV on the spectrum's mesh, so a gap at Γ can overstate a cell's band gap.", "check_against_measurements": {"summary": "Against measurements on chalcogenide films and glasses, this method's mean error, and its root-mean-square error in a change, were: density 3% low and 4% (32 cases, and 1 with no value); Young's modulus 14% low and 20% (32 cases); index 7% high and 11% (18 cases); dielectric constant κ 4% high and 24% (8 cases, and 2 with no value); Tauc gap 22% low and 29% (27 cases). Over amorphous materials of all sorts, they were 1% high and 2% for 50 bond lengths, and 1% high and 13% for 53 coordination numbers. Between like materials the Tauc gap did no better than predicting no change. There were too few cases to judge dielectric constant κ. No formation energy or thermal conductivity was compared. The check didn't have the cap on the spectrum, or our DFT code's relaxation, spectra and levels, so the errors with those are untested.", "properties": {"density": {"bar": "met", "least_change_taken_as_resolved": "10%"}, "Young's modulus": {"bar": "missed, with an error in a change of 20%, against a bar of 13% and 44% for predicting no change", "least_change_taken_as_resolved": "22%"}, "refractive index": {"bar": "missed, with an error in a change of 11%, against a bar of 3.5% and 22% for predicting no change", "least_change_taken_as_resolved": "13%"}, "mean bond length": {"bar": "missed, with an error in a change of 2.7% among films, against a bar of 2% and 22% for predicting no change", "least_change_taken_as_resolved": "4%"}, "mean coordination number": {"bar": "missed, with an error in a change of 13% (15% among films), against a bar of 10% and 69% for predicting no change", "least_change_taken_as_resolved": "17%"}}, "failed": {"Tauc gap, between like materials": "an error in a change of 29%, against a bar of 9% and 24% for predicting no change"}}, "density_g_per_cm3": {"mean": 3.962, "standard_error": 0.028, "cells": 5}, "youngs_modulus_gpa": null, "refractive_index": null, "tauc_gap_ev": {"mean": 1.429, "standard_error": 0.04, "cells": 5}, "mean_coordination": {"mean": 2.188, "standard_error": 0.008, "cells": 5}, "mean_bond_length_angstrom": {"mean": 2.366, "standard_error": 0.004, "cells": 5}, "formation_energy_ev_per_atom": {"mean": 0.052, "standard_error": 0.003, "cells": 5}, "reuss_lower_bound_on_youngs_modulus_gpa": null, "neighbours": {"As": {"As": {"number": 0.025, "median_distance_angstrom": 2.502}, "S": {"number": 1.238, "median_distance_angstrom": 2.282}, "Se": {"number": 1.725, "median_distance_angstrom": 2.432}}, "S": {"As": {"number": 0.762, "median_distance_angstrom": 2.282}, "S": {"number": 0.292, "median_distance_angstrom": 2.062}, "Se": {"number": 0.738, "median_distance_angstrom": 2.212}, "Te": {"number": 0.2, "median_distance_angstrom": 2.459}}, "Se": {"As": {"number": 0.575, "median_distance_angstrom": 2.432}, "S": {"number": 0.4, "median_distance_angstrom": 2.212}, "Se": {"number": 0.742, "median_distance_angstrom": 2.36}, "Te": {"number": 0.3, "median_distance_angstrom": 2.578}}, "Te": {"As": {"number": 0.02, "median_distance_angstrom": 2.644}, "S": {"number": 0.52, "median_distance_angstrom": 2.459}, "Se": {"number": 1.44, "median_distance_angstrom": 2.578}, "Te": {"number": 0.24, "median_distance_angstrom": 2.781}}}, "spectrum": {"note": "Near and below the gap it includes the defect states that so fast a quench leaves. There one cell's transition can dominate, and so coarse a mesh can exaggerate it.", "photon_energy_ev": [0.4, 0.9, 1.4, 1.9, 2.4, 2.9, 3.4, 3.9, 4.4], "epsilon_2": [0.0, 0.444, 0.432, 1.637, 4.378, 6.77, 8.006, 8.529, 8.226]}, "each_cells_hse06_gap_between_levels_at_gamma_ev": [1.517, 0.596, 0.872, 1.761, 1.804], "hse06_shift_of_the_spectrum_ev": 0.525, "each_cells_refractive_index": [2.751, null, 2.761, 2.704, 2.64], "notes_on_the_results": {"why_null": "Values of refractive_index and each_cells_refractive_index that aren't known to be sound are left out. Values of youngs_modulus_gpa and reuss_lower_bound_on_youngs_modulus_gpa that aren't known to be sound are left out.", "remarks": ["Cell 1 gave no response to a field. The electrons didn't reach self-consistency.", "Cell 2 gave no response to a field. As VASP had left it, its gap in r²SCAN is under 0.25 eV on the spectrum's finer mesh, which is too narrow for a finite field, and its response is left out.", "Cell 3 gave no response to a field. As VASP had left it, its gap in r²SCAN is under 0.25 eV, which is too narrow for a finite field.", "Cell 6 gave no relaxation. The relaxation stalled.", "HSE06's highest filled and lowest empty levels at Γ may be a defect's.", "HSE06's shift is how much further apart it puts the six levels on each side of the gap, on average, than r²SCAN does.", "Tauc's line is fitted to the cells' mean r²SCAN spectrum of independent electrons, raised by HSE06's shift, where α is 100,000 to 400,000 cm⁻¹.", "The cells that have a spectrum have a mean density of 3.962 g/cm³."]}, "run_times": ["melt and quench on a learned NEP in LAMMPS, and an anneal on PET-MAD-S 1.6, 6 runs (100 atoms): 809 to 898 s each on 4 vCPUs (Intel Xeon).", "r²SCAN+rVV10 relaxation in our DFT code, 5 runs (100 atoms): 154 to 370 s each on 8 vCPUs (AMD EPYC, Intel Xeon).", "r²SCAN optical spectrum and HSE06 levels in our DFT code, 5 runs (100 atoms): 102 to 127 s each on 16 vCPUs (AMD EPYC)."]}